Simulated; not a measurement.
{"formula": "BaP10", "space_group": "Cmc2_1", "property": "surface energy and band edges", "of": {"face": "(1 1 0)", "termination": "P, with P at 0.13 Å and P at 0.35 Å beneath it as cut"}, "method": {"name": "r²SCAN on a slab, with HSE06 for the band edges that are marked so", "program": "dft", "known_error": "In our tests on ten faces, ionisation energies were on average 0.4 eV off in HSE06 and 0.8 in r²SCAN, and up to 1.1 and 1.7 too low (MgO), and seven faces' affinities 0.3 and 0.4 eV off on average, and up to 0.9 and 1.2; the surface energy is untested."}, "notes": ["The band edges are the crystal's own, and leave out the face's states in the gap.", "The cut breaks 9.2 Ba–P (3.34 to 3.74 Å) and 4.6 P–P (2.22 to 2.23 Å) bonds per nm², for the two new faces together.", "The slab is bare and stoichiometric. A learned potential (PET-OMat) chose its cut and starting positions, from which r²SCAN relaxed it, with its middle held. A reconstruction may have been missed.", "The remaining notes are on the crystal's structure and ground state.", "The gap in r²SCAN is typically 20 to 30% too narrow, by our tests."], "caution": "Some of these results are doubtful; see the notes after them.", "values": {"surface_energy_J_per_m2": 0.64, "ionisation_energy_eV": 5.17, "electron_affinity_eV": 3.7, "ionisation_energy_hse06_eV": 5.42, "electron_affinity_hse06_eV": 3.48, "gap_at_face_eV": 0.8, "filled_surface_states_above_valence_top_eV": 0.36, "empty_surface_states_below_conduction_bottom_eV": 0.3, "tensile_surface_stress_averaged_over_directions_N_per_m": 0.8, "outer_atoms_move_out_from_slab_middle_A": {"P": -0.09}}, "structure": {"cell": {"a": 6.485, "b": 12.864, "c": 12.119}, "sites": [["Ba", "4a", 0, 0.1868, 0], ["P", "4a", 0, 0.0682, 0.4482], ["P", "4a", 0, 0.0907, 0.726], ["P", "4a", 0, 0.1879, 0.5779], ["P", "4a", 0, 0.3901, 0.4005], ["P", "4a", 0, 0.4087, 0.2234], ["P", "4a", 0, 0.4471, 0.9404], ["P", "8b", 0.2453, 0.3746, 0.8409], ["P", "8b", 0.2496, 0.0228, 0.1906]], "relaxed_in": "r²SCAN", "starting_structure": "a calculated one from the Materials Project", "slab": {"atoms": 66, "thickness_A": 17.4, "surface_cell": {"a": 7.2, "b": 12.12, "gamma": 90.0}}}, "ground_state": {"method": "r²SCAN", "program": "dft", "energy_above_hull_meV_per_atom": 0, "magnetic_order": "none"}, "notes_on_the_results": {"notes": ["Relaxing forms new P–P bonds of 2.29 Å in place of severed ones.", "It moves P atoms by up to 1.4 Å, so the values are of a face that has rearranged, and may no longer end as it was cut."]}, "run_times": {"this_property": ["The learned potential PET-OMat, first guess at the structure, which DFT may not use (22 atoms): 12 s on 4 vCPUs (AMD EPYC).", "The learned potential PET-OMat, screening and relaxations of candidate slabs, 5 runs (at most 128 atoms): from 63 s (1 face) to 4.8 min (13 faces) on 16 vCPUs, summing to 12 min.", "r²SCAN relaxation in a fixed cell, 9 runs (cell with vacuum): from 30 s (44 atoms, 6 k-points, 7 steps) to 5.5 min (110 atoms, 18 k-points, 7 steps) on 16 vCPUs (AMD EPYC), summing to 16 min.", "r²SCAN single point, 28 runs: from 14 s (44 atoms, 12 k-points) to 6.0 min (110 atoms, 36 k-points, cell with vacuum) on 16 vCPUs (AMD EPYC), summing to 46 min.", "r²SCAN single point, 7 runs: from 19 s (22 atoms, 32 k-points) to 59 s (22 atoms, 80 k-points) on 4 vCPUs (AMD EPYC), summing to 4.1 min.", "r²SCAN single point with band energies, 3 runs (bands at 14 k-points, cell with vacuum): from 75 s (66 atoms, 12 k-points) to 3.4 min (110 atoms, 10 k-points) on 16 vCPUs (AMD EPYC), summing to 5.9 min.", "r²SCAN single point with band energies, 2 runs (22 atoms, bands at 1 k-point): 21 s (24 k-points) and 30 s (75 k-points) on 4 vCPUs (AMD EPYC).", "HSE06 single point with band energies (22 atoms, 75 k-points, bands at 5 k-points): 61 s on 32 vCPUs (AMD EPYC).", "HSE06 single point, 3 runs (cell with vacuum): from 2.3 min (44 atoms, 2 k-points) to 27 min (44 atoms, 6 k-points) on 16 vCPUs (AMD EPYC), summing to 44 min.", "HSE06 single point (66 atoms, 8 k-points, cell with vacuum): 65 min on 32 vCPUs (AMD EPYC).", "Together these used 68 vCPU-hours.", "These runs were for 8 cuts of its faces together."]}}